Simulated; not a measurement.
{"formula": "Y4Ni3RuSi4", "space_group": "P-4m2", "property": "Mössbauer parameters", "of": {"nucleus": "99Ru"}, "method": {"name": "r²SCAN", "program": "dft", "known_error": "In our tests its isomer shifts missed 11 measured ones by 0.06 mm/s on average, of a range of 1.9."}, "notes": ["The parameters are for atoms at rest. Velocities are for the γ ray of 89.4 keV. The coupling is eQVzz, for the excited level's tabulated quadrupole moment Q of +231 mb (Stone, IAEA, INDC(NDS)-0833, 2021).", "The hyperfine field rests on the calculated magnetic order, leaves out its orbital and dipolar parts, which can be as large, and isn't given as a value. In our tests on two oxides, with parallel spins, it was 0.9 and 2.9 times the measured one.", "The isomer shift is against Ru metal, from the density at the nucleus by a straight line that is fitted to the measured shifts of 11 sites. Four of those are complex ions, which we calculated in salts of our own choice. We haven't compared this nucleus's calculated couplings with measured ones.", "The gradients are those of the magnetic state, whose order, uneven filling of the orbitals or slight distortion can give a site a gradient or an asymmetry that the structure's symmetry forbids."], "caution": "The crystal's structure or ground state is in some doubt; see the notes after the results.", "structure": {"cell": {"a": 4.008, "c": 13.39}, "sites": [["Y", "2g", 0, 0.5, 0.1559], ["Y", "2g", 0, 0.5, 0.6673], ["Ni", "1a", 0, 0, 0], ["Ni", "1b", 0.5, 0.5, 0], ["Ni", "1c", 0.5, 0.5, 0.5], ["Ru", "1d", 0, 0, 0.5], ["Si", "2g", 0, 0.5, 0.401], ["Si", "2g", 0, 0.5, 0.9083]], "relaxed_in": "r²SCAN", "starting_structure": "a calculated one, made by putting other elements into a structure from the Materials Project or the Crystallography Open Database and relaxing it with the learned potential PET-OMat"}, "values": {"sites": {"Ru": {"isomer_shift_mm_per_s": -0.19, "quadrupole_coupling_mm_per_s": -0.36, "Vzz_1e21_V_per_m2": -4.68, "asymmetry": 0, "Vzz_axis": "along c", "contact_hyperfine_field_T": null}}}, "ground_state": {"method": "r²SCAN", "program": "dft", "energy_above_hull_meV_per_atom": 33, "magnetic_order": "ferromagnetic", "kind_of_order_is_decided_in_this_method": false}, "notes_on_the_results": {"notes": ["At Ru the calculation gives a contact hyperfine field of −1.5 T, counted as positive along the crystal's net spin moment.", "By Löwdin's projections, Ru's d orbitals hold 7.52 electrons, and dxy + dx²−y² − (dxz + dyz)/2 − dz² is −0.11, with z along the axis of Vzz. These counts move charge from anions to cations, so they compare only between sites with like neighbours, and to about 0.03 electron. A positive imbalance makes Vzz more positive, but uneven p orbitals, which aren't counted, often outweigh it.", "The remaining notes are on the crystal's structure and ground state.", "The magnetic order is undecided, since a rougher run with opposed spins, which are slight within the atomic spheres, ended near or below parallel spins and wasn't followed up. DFT often gives a metal weak moments that the real one lacks, so this one's may not be real."]}, "run_times": {"this_property": ["r²SCAN single point with electric field gradients, 2 runs (12 atoms, spin-polarised): 63 s (432 k-points) and 1.8 min (864 k-points) on 16 vCPUs (AMD EPYC).", "r²SCAN single point (12 atoms, 432 k-points, spin-polarised): 75 s on 16 vCPUs (AMD EPYC).", "Together these used 65 vCPU-minutes."]}}